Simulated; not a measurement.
{"formula": "HfRh2", "space_group": "Pnma", "property": "plasma frequency and Fermi velocity", "method": {"name": "r²SCAN", "program": "The DFT code and BoltzTraP2 26.3.1", "known_error": "In our tests on 28 metals, its plasma frequencies missed the measured ones by 13% in the median and were mostly too high, most of all in the magnets Fe and FeSn, at 1.7 and 2.6 times the measured."}, "notes": ["BoltzTraP2 interpolated the bands from 3312 irreducible k-points. The sums over the Fermi surface are at 300 K, without spin–orbit coupling. The plasma frequency is Drude's, unscreened. All electrons are taken to have one mean free path λ, which isn't calculated. Correlations that make electrons heavier are left out."], "caution": "The crystal's structure or ground state is in some doubt; see the notes after the results.", "values": {"plasma_frequency_eV": 2.41, "rms_fermi_velocity_1e5_m_per_s": 2.43, "resistivity_times_mean_free_path_1e-16_ohm_m2": 23.4, "lowest_plasma_frequency_eV": 2.12, "highest_plasma_frequency_eV": 2.76, "resistivity_times_mean_free_path_along_best_axis_1e-16_ohm_m2": 19.5, "resistivity_times_mean_free_path_along_worst_axis_1e-16_ohm_m2": 28.1}, "structure": {"cell": {"a": 5.462, "b": 4.283, "c": 8.112}, "sites": [["Hf", "4c", 0.1844, 0.25, 0.1061], ["Rh", "4c", 0.0499, 0.25, 0.7738], ["Rh", "4c", 0.1702, 0.25, 0.4372]], "relaxed_in": "r²SCAN", "starting_structure": "a calculated one from the Open Quantum Materials Database"}, "ground_state": {"method": "r²SCAN", "program": "dft", "energy_above_hull_meV_per_atom": 19, "magnetic_order": "none"}, "notes_on_the_results": {"notes": ["The plasma frequency is 2.76 eV along a, 2.31 along c and 2.12 along b, with a root mean square of 2.41. On their own k-mesh, these sums have 0.60 states per eV and atom at the Fermi level.", "The resistivity times λ is 19.5 × 10⁻¹⁶ Ω m² along a, 24.2 along c and 28.1 along b, with a harmonic mean of 23.4.", "The remaining notes are on the crystal's structure and ground state.", "Another structure of this formula, one from Alexandria in space group Cmmm, lies 13 meV per atom below the crystal."]}, "run_times": {"this_property": ["r²SCAN single point with band energies, 13 runs (12 atoms, 240 k-points): from 13 s (bands at 80 k-points) to 49 s (bands at 828 k-points) on 16 vCPUs (Intel Xeon), summing to 5.9 min.", "BoltzTraP2, band interpolation and Boltzmann transport, 4 runs (12 atoms, 7 bands): from 3 s (80 irreducible k-points) to 8 s (1,242 irreducible k-points) on 4 vCPUs (Intel Xeon), summing to 18 s.", "BoltzTraP2, band interpolation and Boltzmann transport (12 atoms, 7 bands, 3,312 irreducible k-points): 30 s on 32 vCPUs (AMD EPYC).", "Together these used 1.9 vCPU-hours."]}}